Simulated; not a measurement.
{"formula": "C32H18F20O6U", "space_group": "P-1", "property": "magnetic ground state among collinear orders", "method": {"name": "r²SCAN+rVV10", "program": "dft", "known_error": "On compounds of Ce, Yb and the actinides in our tests, it told rightly whether a magnet has a net moment or is an antiferromagnet in 29 of 41, and gave moments to 30 of 43 that have no magnetic order. Its competing phases and elements may have used any of our builds. Put on one zero, their energies agreed within 0.13 meV per atom in nine of ten, but about one magnetic run in fifty ended in another state."}, "notes": ["The values leave out spin–orbit coupling.", "Where empty 5f levels set the gap, that in r²SCAN+rVV10 can be far narrower than a hybrid functional's, and we haven't tested it against measurement.", "With spin–orbit coupling a gap in r²SCAN+rVV10 is usually too narrow, so it needn't be nearer the real one than the gap without."], "caution": "Some of these results are doubtful; see the notes after them.", "structure": {"cell": {"a": 10.038, "b": 10.224, "c": 10.49, "alpha": 67.67, "beta": 61.71, "gamma": 61.48}, "sites": [["U", "1a", 0, 0, 0], ["H", "2i", -0.0004, 0.9562, 0.6448], ["H", "2i", 0.038, 0.7183, 0.8487], ["H", "2i", 0.1622, 0.0229, 0.5329], ["H", "2i", 0.1736, 0.8527, 0.5135], ["H", "2i", 0.2124, 0.6157, 0.7175], ["H", "2i", 0.2265, 0.6256, 0.8756], ["H", "2i", 0.4211, 0.8949, 0.5876], ["H", "2i", 0.4454, 0.7269, 0.5525], ["H", "2i", 0.4492, 0.7233, 0.7213], ["C", "2i", 0.0787, 0.5191, 0.228], ["C", "2i", 0.1065, 0.6463, 0.2148], ["C", "2i", 0.1177, 0.3877, 0.3307], ["C", "2i", 0.1311, 0.9219, 0.5925], ["C", "2i", 0.174, 0.6351, 0.3107], ["C", "2i", 0.1895, 0.3777, 0.4208], ["C", "2i", 0.2163, 0.5028, 0.4115], ["C", "2i", 0.1691, 0.6887, 0.793], ["C", "2i", 0.2111, 0.8296, 0.7066], ["C", "2i", 0.2719, 0.1122, 0.9947], ["C", "2i", 0.3159, 0.0955, 0.11], ["C", "2i", 0.3242, 0.2109, 0.8624], ["C", "2i", 0.3934, 0.7915, 0.6381], ["C", "2i", 0.404, 0.1743, 0.0955], ["C", "2i", 0.4125, 0.2902, 0.847], ["C", "2i", 0.4511, 0.2737, 0.9646], ["O", "2i", 0.0711, 0.7704, 0.1164], ["O", "2i", 0.1458, 0.9264, 0.8116], ["O", "2i", 0.1906, 0.0345, 0.0089], ["F", "2i", 0.0124, 0.525, 0.1407], ["F", "2i", 0.0836, 0.2701, 0.3461], ["F", "2i", 0.1981, 0.7553, 0.3038], ["F", "2i", 0.2274, 0.2499, 0.5179], ["F", "2i", 0.2764, -0.0018, 0.2359], ["F", "2i", 0.2779, 0.4973, 0.5022], ["F", "2i", 0.2903, 0.2265, 0.748], ["F", "2i", 0.4463, 0.1518, 0.2071], ["F", "2i", 0.4637, 0.38, 0.7186], ["F", "2i", 0.4662, 0.6489, 0.0479]], "relaxed_in": "r²SCAN+rVV10", "starting_structure": "a measured one from the Crystallography Open Database"}, "values": {"magnetic_order": "none", "kind_of_order_is_decided_in_this_method": true, "net_moment_μB_per_formula_unit": 0.0}, "ground_state": {"method": "r²SCAN+rVV10", "program": "dft", "energy_above_hull_meV_per_atom": 383}, "notes_on_the_results": {"notes": ["The crystal's relaxation moved far from the starting structure.", "Its volume ends 8% smaller than in the measured structure from which it began. The calculation leaves out thermal and zero-point expansion.", "No moments survive from a start with parallel spins.", "The ground state's band edges weren't searched for again with spin–orbit coupling, so its gap with that may be too wide."]}}